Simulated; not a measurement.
{"formula": "K2NdTmS4", "space_group": "P2/m", "property": "refractive index and optical absorption", "method": {"name": "r²SCAN+rVV10 by independent particles, moved to HSE06's gap, without excitons, local fields, phonons or spin–orbit coupling", "program": "our DFT code", "known_error": "We have no test with 4f electrons held in the core, and in our tests on 54 other crystals with direct gaps over 1.2 eV, it missed the refractive index measured below the gap by 3% on average."}, "notes": ["The 4f electrons of Nd and Tm are held in the core, so every transition from or to them is missing, and the real crystal can absorb light below these onsets.", "The onsets share the error of HSE06's gap. In our tests on six semiconductors with 4f electrons in the core, HSE06's gap was narrower than the measured one, mostly an edge of absorption, by 0.35 eV on average and by up to 0.6.", "The remaining notes are on the crystal's structure and ground state.", "Nd and Tm are calculated as trivalent, with their 4f electrons held in the core, so those moments and levels are left out. Their PAW files are pslibrary's, regenerated with an added f projector that was set by agreement with VASP.", "Tm's empty 4f level may really lie below the conduction band, and narrow the gap.", "The gap in r²SCAN+rVV10 is usually too narrow, unless a real 4f level lies inside it."], "structure": {"cell": {"a": 7.048, "b": 4.064, "c": 7.644, "beta": 107.87}, "sites": [["K", "1a", 0, 0, 0], ["K", "1e", 0.5, 0.5, 0], ["Nd", "1f", 0, 0.5, 0.5], ["Tm", "1g", 0.5, 0, 0.5], ["S", "2m", 0.2476, 0, 0.7084], ["S", "2n", 0.2761, 0.5, 0.2966]], "relaxed_in": "r²SCAN+rVV10", "starting_structure": "a calculated one from the Alexandria database"}, "values": {"refractive_index_at_long_wavelengths": 2.17, "electronic_permittivity": 4.69, "refractive_index_at_589_nm": 2.27, "refractive_index_at_589_nm_by_polarisation": {"perpendicular to the ab plane": 2.18, "along b": 2.31, "along a": 2.32}, "birefringence_at_long_wavelengths": 0.114, "birefringence_at_589_nm": 0.145, "abbe_number": 15, "onset_of_direct_absorption_at_1_per_μm_eV": 3.63, "onset_above_band_gap_eV": 0.5, "onset_of_direct_absorption_at_10_per_μm_eV": 3.84, "direct_absorption_at_589_nm_per_μm": 0, "efficiency_of_an_ideal_solar_cell_0.5_μm_thick_by_direct_absorption_percent": 1.1}, "ground_state": {"method": "r²SCAN+rVV10", "program": "our DFT code", "energy_above_hull_meV_per_atom": 11, "magnetic_order_without_4f_moments": "none"}, "notes_on_the_results": {"notes": ["Every transition is moved up by 0.59 eV, which makes the least direct gap 3.13 eV, as in HSE06. That is also its band gap.", "The transition across r²SCAN+rVV10's least direct gap, at Γ, is weak: its Kane energy 2|p|²/m is 0.10 eV, as a mean over polarisations. That is summed over the 2 transitions within about 0.03 eV of the lowest. The first transition at that point whose mean Kane energy is 1 eV or more lies 0.68 eV higher.", "Direct absorption that is under 1 per μm, but can still matter in a thick piece, begins at the least direct gap of 3.13 eV.", "Some polarisation reaches 1 per μm at 3.57 eV, and at 3.73 eV all of them do, a spread of 0.15 eV. The first polarisation lies along b and the last at 4° from c, 90° apart.", "Up to 10 eV, the mean ε₂, smoothed by 0.1 eV, has peaks of 6.1 at 4.6 eV and 7.9 at 7.2 eV.", "Sunlight (AM1.5G) offers 1.2 mA/cm² above the band gap of 3.13 eV, of which a film 500 nm thick on a mirror, with no reflection at its front, absorbs 0.4. With only the radiative loss of a perfect absorber with that gap, a film's efficiency would be 1.1%."]}, "run_times": {"this_property": ["Our DFT code, HSE06 single point with band energies (8 atoms, 50 k-points, bands at 5 k-points): 90 s on 16 vCPUs (Intel Xeon).", "Our DFT code, r²SCAN+rVV10 single point with independent-particle optics (8 atoms, 80 k-points, 81 bands, k·p interpolation between the k-points): 53 s on 4 vCPUs (Intel Xeon).", "Our DFT code, r²SCAN+rVV10 single point with independent-particle optics (8 atoms, 80 k-points, 1 k-point for the optics, 27 empty bands): 26 s on 4 vCPUs (Intel Xeon).", "Together these used 29 vCPU-minutes."]}}